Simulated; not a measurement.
{"formula": "RbBiCr4O14", "space_group": "P2_1/c", "property": "point defect", "of": {"defect": "Rb on Bi's site"}, "method": {"name": "r²SCAN supercell at one k-point, searched from several starting structures in PBEsol, corrected for its size, and set against HSE06's band edges", "program": "VASP 6.6.1, with our DFT code for the band edges and the permittivity, and pydefect 0.10.1 for the correction"}, "notes": ["Charges from 0 to −2 were calculated, in a supercell of 160 atoms whose images lie 12.0 Å apart. There, at one mean-value k-point, away from Γ, VASP relaxed ten defect structures with PBEsol, and then, with r²SCAN, the best at each charge that the defect held. A relaxation stops, often at its first step in the second functional, once it is predicted to gain under 4 meV more in the first or 8 meV in the second, and that gain is counted. One that runs out of steps may have up to 50 meV left. The size correction (after Kumagai and Oba) uses a static permittivity of 8 to 22 by axis.", "This Rb has no valence electron left to give once the defect's charge is −2, so at 0 the further holes are on the host's atoms. Only the nearest neighbours are listed, so longer bonds may be left out. In such a compound of Bi and Cr, HSE06's gap may be too wide as well as too narrow, and the levels' depths err with it. The edges' error also passes into the formation energies of charged states, and of those with a shallow or localised carrier."], "caution": "Some of these results are doubtful; see the notes after them.", "values": {"host_band_gap_eV": 3.42, "stable_charges": [0, -2], "further_charges_may_be_stable": true, "transition_levels": [{"charges": "0/-2", "above_valence_band_eV": 1.23, "below_conduction_band_eV": 2.19}], "formation_energy_with_fermi_level_at_valence_band_top_eV": {"0": 3.22, "-2": 5.68}, "formation_energy_with_fermi_level_in_mid_gap_eV": 2.26, "growth_for_these_energies": {"chemical_potentials_from_elements_at_0_K_eV": {"Rb": -4.6, "Bi": -4.17}, "in_equilibrium_with": ["solid Bi₂Cr₄O₁₅", "solid RbCr₃O₈ from the Materials Project", "solid RbBiCr₂O₈ from the Materials Project"]}}, "structure": {"cell": {"a": 8.88, "b": 17.04, "c": 8.3, "beta": 91.71}, "sites": [["Rb", "4e", -0.0029, 0.1234, 0.2639], ["Bi", "4e", 0.4913, 0.1245, 0.2911], ["Cr", "4e", 0.2341, 0.0518, 0.6315], ["Cr", "4e", 0.2695, 0.7033, 0.8377], ["Cr", "4e", 0.2846, 0.1845, 0.9159], ["Cr", "4e", 0.2984, 0.5589, 0.5871], ["O", "4e", 0.0566, 0.0476, 0.6387], ["O", "4e", 0.1267, 0.7066, 0.9466], ["O", "4e", 0.126, 0.2217, 0.8736], ["O", "4e", 0.1637, 0.5176, 0.4907], ["O", "4e", 0.2243, 0.6444, 0.6706], ["O", "4e", 0.2794, 0.1, 0.4705], ["O", "4e", 0.3035, 0.5369, 0.1335], ["O", "4e", 0.2933, 0.1607, 0.1086], ["O", "4e", 0.308, 0.7071, 0.2755], ["O", "4e", 0.3096, 0.1007, 0.7994], ["O", "4e", 0.3663, 0.5016, 0.7269], ["O", "4e", 0.4099, 0.6643, 0.9348], ["O", "4e", 0.4172, 0.2449, 0.8711], ["O", "4e", 0.4299, 0.5839, 0.4642]], "relaxed_in": "r²SCAN", "starting_structure": "a measured one from the Crystallography Open Database"}, "ground_state": {"method": "r²SCAN", "program": "our DFT code", "energy_above_hull_meV_per_atom": 1, "magnetic_order": "none"}, "notes_on_the_results": {"notes": ["Aligned by the mean electrostatic potential, HSE06's valence-band top lies 0.57 eV below r²SCAN's, and its conduction-band bottom 0.41 eV above r²SCAN's, whose gap is 2.44 eV with the supercell's settings. These values leave out spin–orbit coupling, which narrows the ground state's gap by 0.06 eV. Unless it is said below, a deep level stays put while those edges move, so its depth changes by that edge's shift.", "The level (0/−2) takes more than one electron at once, but there the charge −1 lies 0.04 eV higher with its hole self-trapped (and its self-interaction taken out), so near that a negative U isn't shown.", "At a charge of −2, it has 8 O at 2.75 to 2.94 Å, where Bi had 8 O at 2.35 to 2.51 Å. At a charge of 0, it has 8 O at 2.69 to 3.14 Å, where Bi had 8 O at 2.35 to 2.51 Å, and lies 0.5 Å off the site, and one O atom has moved 1.3 Å off its site, and two O have formed a bond of 1.44 Å.", "By these energies the crystal can't form from O₂ at 1000 K and 1 bar (−1.10 eV for O), so the growth that needs the least of that gas is taken, whether or not it is the best.", "The following capture's numbers are only for information, and aren't settled, since one of its two states is never stable. At a charge of −1 the defect can capture an electron from the conduction-band bottom, which frees 2.24 eV. The atoms then move, by 5.2 amu^½ Å in mass-weighted distance, and give 0.87 eV to phonons, so the emission peaks at 1.37 eV. Of that relaxation, 0.29 eV is the correction for the cell's size, mostly for the ions' polarisation beyond it. The motion and its forces are only those within the cell. By the forces that set off that motion, the phonons' mean energy is 64 meV, and so the Huang–Rhys factor is 13. That makes the band 0.56 eV wide at half its height in the cold, and 0.61 eV at 300 K. The two states' parabolas cross 0.54 eV up, which is the classical barrier to capture without light. Any error in HSE06's gap passes into these energies. This capture is at the level (−1/−2), 1.19 eV above the valence-band top and 2.24 eV below the conduction-band bottom. That isn't among the levels above, since the state at a charge of −1 misses being stable by 0.04 eV where it comes nearest. In that state the hole traps itself. 43% of its orbital is on one O, with 53% in all on two more O nearby. The first O's bond to Cr, of 1.58 Å, lengthens by 0.04 Å, and its bond to Rb, of 2.75 Å, lengthens by 0.06 Å.", "No run was made at a positive charge, since the search stops where PBEsol shows no level of the defect's own for more holes, so such a state isn't ruled out.", "With the Fermi level at the valence-band top, the formation energy is 4.50 eV at a charge of −1. By these runs that charge is never stable.", "With the Fermi level less than 0.58 eV below the conduction-band bottom its energy is below zero, so it would form until it had pushed the Fermi level back. The supercell's shape and volume were held, and the strain around this Rb reaches its images, so the formation energies may be too high or too low.", "The remaining notes are on the crystal's structure and ground state.", "Without spin–orbit coupling, a wide gap in r²SCAN of an oxide of Bi is typically within about 10% of the measured edge of absorption."], "on_the_method": {"known_error": "This sort of defect wasn't checked systematically, but donors' levels deeper than 0.1 eV were 0.4 eV from measured ones on average, and anion vacancies' 0.6 eV; formation energies were 0.5 eV off for Schottky and Frenkel pairs, nearly all in halides, and a like calculation of neutral oxygen vacancies was 0.8 eV off."}}, "run_times": {"this_property": ["Our DFT code, r²SCAN single point (80 atoms, 8 k-points): 13 s on 16 vCPUs (AMD EPYC).", "Our DFT code, HSE06 single point with band energies (80 atoms, 4 k-points, bands at 3 k-points): 6.7 min on 32 vCPUs (AMD EPYC).", "Our DFT code, r²SCAN single point with band energies (80 atoms, 16 k-points, bands at 4 k-points): 65 s on 16 vCPUs (Intel Xeon).", "Our DFT code, r²SCAN DFPT Γ-point phonons, permittivity and Born charges with their ground state (80 atoms, 18 k-points, further k-points of its own for the field's response): 21 min on 16 vCPUs (AMD EPYC).", "pydefect, finite-size charge corrections, 17 runs: 2 to 9 s each on 4 vCPUs (AMD EPYC), summing to 64 s.", "Its runs, timed or not, include those on the perfect crystal, and any on an element, but not those behind its hull of competing phases."]}}